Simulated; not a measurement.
{"formula": "Ca3Au2Sb2", "space_group": "C2/m", "property": "electric field gradients and quadrupole couplings", "method": {"name": "r²SCAN+rVV10", "program": "dft", "known_error": "These runs use's own PAW data, which differ from the ground state's."}, "notes": ["The gradients are for atoms at rest. Vzz is the tensor's principal value of largest size. A coupling is the size of eQVzz/h, for the isotope's tabulated quadrupole moment Q (Stone, IAEA, INDC(NDS)-0833, 2021). A site's number counts its element's sites in the structure's order.", "Spin–orbit coupling is left out, which can move the gradients at and beside Au and Sb. In our tests it moved some heavy elements' by next to nothing, and Bi's in Bi₂Se₃ by over half."], "caution": "Some of these results are doubtful; see the notes after them.", "values": {"sites": {"Ca1": {"Vzz_1e21_V_per_m2": 1.75, "asymmetry": 0.56, "isotope": "43Ca", "quadrupole_coupling_size_MHz": 1.73, "highest_NQR_line_MHz": 0.358}, "Ca2": {"Vzz_1e21_V_per_m2": -1.66, "asymmetry": 0.2, "isotope": "43Ca", "quadrupole_coupling_size_MHz": 1.64, "highest_NQR_line_MHz": 0.35}, "Au": {"Vzz_1e21_V_per_m2": 31.3, "asymmetry": 0.32, "Vzz_axis": "at 85° to its shortest bond (to Au)", "isotope": "197Au", "quadrupole_coupling_size_MHz": 414, "highest_NQR_line_MHz": 211}, "Sb": {"Vzz_1e21_V_per_m2": 28.9, "asymmetry": 0.64, "isotope": "121Sb", "quadrupole_coupling_size_MHz": 380, "highest_NQR_line_MHz": 107}}}, "structure": {"cell": {"a": 11.222, "b": 4.519, "c": 7.604, "beta": 108.05}, "sites": [["Ca", "2a", 0, 0, 0], ["Ca", "4i", 0.1606, 0, 0.648], ["Au", "4i", 0.3219, 0, 0.0542], ["Sb", "4i", 0.4443, 0, 0.6727]], "relaxed_in": "r²SCAN+rVV10", "starting_structure": "a calculated one from the Alexandria database"}, "ground_state": {"method": "r²SCAN+rVV10", "program": "dft", "energy_above_hull_meV_per_atom": 59, "magnetic_order": "none"}, "notes_on_the_results": {"notes": ["By Löwdin's projections in the DFT code, Au's d orbitals hold 9.70 electrons, and dxy + dx²−y² − (dxz + dyz)/2 − dz² is −0.02, with z along the axis of Vzz. These counts move charge from anions to cations, so they compare only between sites with like neighbours, and to about 0.03 electron. A positive imbalance makes Vzz more positive, but uneven p orbitals, which aren't counted, often outweigh it.", "The gradient at Au is less sure than the known error says. Those of linear gold(I) were 11 to 38% too small, and those of square-planar gold(III) up to 1.9 mm/s off, most of all where the measured one is near zero.", "At Ca1, Ca2 and Sb, a coarser mesh of k-points may change the gradient by up to a quarter, or by 0.04 × 10²¹ V/m² where it is small."]}, "run_times": {"this_property": ["r²SCAN+rVV10 single point with electric field gradients (7 atoms, 2,304 k-points): 1.9 min on 16 vCPUs (Intel Xeon).", "r²SCAN+rVV10 single point with electric field gradients on a coarser k-mesh as a check (7 atoms, 1,200 k-points): 2.9 min on 4 vCPUs (Intel Xeon).", "r²SCAN+rVV10 single point (7 atoms, 576 k-points): 18 s on 16 vCPUs (AMD EPYC).", "Together these used 48 vCPU-minutes."]}}